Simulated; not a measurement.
{"formula": "C8H16CuN2O5", "space_group": "Pmmn", "property": "refractive index and optical absorption", "method": {"name": "r²SCAN+rVV10 by independent particles, moved to HSE06's gap, without excitons, local fields, phonons or spin–orbit coupling", "program": "dft", "known_error": "We have no test on magnets, and in our tests on 54 other crystals with direct gaps over 1.2 eV, it missed the refractive index measured below the gap by 3% on average."}, "notes": ["The onsets share the error of HSE06's gap. In our tests on nine magnetic oxides of copper, HSE06's gap was always wider than the measured one, by 1.4 eV on average.", "The remaining notes are on the crystal's structure and ground state.", "r²SCAN binds monovalent Cu in oxides too weakly against divalent Cu and the metal, by about 0.1 eV for each Cu atom in our test against measurement. So it makes Cu₂O unstable against CuO and Cu, though the real one is stable.", "Without a U, the gap in r²SCAN+rVV10 of a compound with moments on an open d shell can be several times too narrow.", "r²SCAN+rVV10 can choose the wrong magnetic order, or give one to a crystal that really has none."], "caution": "Some of these results are doubtful; see the notes after them.", "values": {"refractive_index_at_long_wavelengths": 1.66, "electronic_permittivity": 2.75, "refractive_index_at_589_nm": 1.69, "refractive_index_at_589_nm_by_polarisation": {"along a": 1.72, "along b": 1.66, "along c": 1.68}, "birefringence_at_long_wavelengths": 0.03, "birefringence_at_589_nm": 0.062, "abbe_number": 27, "onset_of_direct_absorption_at_1_per_μm_eV": 3.55, "onset_above_band_gap_eV": 0.05, "onset_of_direct_absorption_at_10_per_μm_eV": 3.58, "direct_absorption_at_589_nm_per_μm": 0, "efficiency_of_an_ideal_solar_cell_0.5_μm_thick_by_direct_absorption_percent": 0.6}, "structure": {"origin_choice": 2, "cell": {"a": 6.731, "b": 11.787, "c": 6.244}, "sites": [["N", "4f", 0.5583, 0.25, 0.1601], ["H", "4e", 0.25, 0.1833, 0.7184], ["H", "4e", 0.25, 0.5644, 0.3576], ["H", "8g", 0.0731, 0.6497, 0.1134], ["H", "8g", 0.0807, 0.5732, 0.8707], ["H", "8g", 0.0749, 0.6751, 0.5381], ["Cu", "2a", 0.25, 0.25, 0.1666], ["C", "4e", 0.25, 0.0282, 0.3859], ["C", "4f", 0.6348, 0.25, 0.3821], ["C", "8g", 0.1353, 0.6483, 0.9523], ["O", "2a", 0.25, 0.25, 0.8126], ["O", "4e", 0.25, 0.0613, 0.5744], ["O", "4e", 0.25, 0.0855, 0.2143]], "relaxed_in": "r²SCAN+rVV10", "starting_structure": "a measured one from the Crystallography Open Database"}, "ground_state": {"method": "r²SCAN+rVV10", "program": "dft", "energy_above_hull_meV_per_atom": 181, "magnetic_order": "antiferromagnetic"}, "notes_on_the_results": {"notes": ["Every transition is moved up by 1.96 eV, which makes the least direct gap 3.52 eV, as in HSE06. That is also its band gap, to within 0.02 eV.", "The transition across r²SCAN+rVV10's least direct gap is forbidden or nearly so: its Kane energy 2|p|²/m is under 0.01 eV. No transition at that point up to 3.0 eV higher has a mean Kane energy of 1 eV. But absorption is strong just above that gap, so the transition across the least direct gap doesn't describe the edge.", "Some polarisation reaches 1 per μm at 3.54 eV, and each has done so by 3.99 eV. But they don't all reach it at once until 5.07 eV. By axis, it is first reached at 3.54 eV along a, 3.61 eV along b and 3.98 eV along c.", "Up to 11 eV, the mean ε₂, smoothed, has 5 peaks, of which the lowest in energy and the most prominent are 1.1 at 3.6 eV, 1.4 at 4.6 eV, 0.73 at 6.1 eV and 1.7 at 8.5 eV.", "The shift exceeds the gap that it corrects, so the strength of the absorption near the edge is uncertain. Where that absorption is strong, the index is uncertain too, even at long wavelengths. In a magnet one shift for all transitions is crude, and those within an ion's own shell, which colour many such crystals, are missing. Local fields would lower the index and the absorption most for light polarised perpendicular to its chains.", "The remaining notes are on the crystal's structure and ground state.", "Its volume ends 6% smaller than in the measured structure from which it began. The calculation leaves out thermal and zero-point expansion."]}, "run_times": {"this_property": ["HSE06 single point with band energies (128 atoms, 8 k-points, bands at 4 k-points, spin-polarised): 2.2 min on 32 vCPUs (AMD EPYC).", "r²SCAN+rVV10 single point with independent-particle optics, 2 runs (128 atoms, 48 k-points, spin-polarised): 5.0 min (1 k-point for the optics, 157 empty bands) and 1.7 h (268 empty bands) on 16 vCPUs (AMD EPYC).", "Together these used 29 vCPU-hours."]}}